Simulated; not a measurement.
{"formula": "CsRb(N3)2", "space_group": "I422", "property": "relaxed structure and formation energy", "method": {"name": "r²SCAN", "program": "dft", "known_error": "On compounds other than oxides and halides in our tests, it missed measured formation enthalpies by 0.06 eV per atom and volumes by 1.6% on average. Its competing phases and elements may have used any of our builds. Put on one zero, their energies agreed within 0.13 meV per atom in nine of ten, but about one magnetic run in fifty ended in another state."}, "notes": ["A learned potential took the relaxation's first steps, and DFT finished it. No distortion of lower symmetry was looked for, except any that an order of spins or orbitals brings, so the crystal may be unstable against one.", "The hull is built from a list of measured and predicted phases of these elements, in the same method. Most of those were relaxed by a learned potential and then loosely by DFT, which in a few left the potential's cell as it was.", "A label such as N1 counts that element's sites, in the structure's order.", "The formation energy is relative to bcc Cs, bcc Rb and N₂ molecules.", "Our list of phases has no other structure of this formula, so none was compared.", "r²SCAN makes azides too stable beside N₂. In our tests without dispersion, 11 metal azides all came out below their measured formation enthalpies (Gray and Waddington, 1956, Proc. R. Soc. Lond. A 235, 106), by 0.5 to 1.1 eV for each N₃ group. So an azide can seem stable though the real one would release energy by giving off N₂.", "The gap in r²SCAN is typically 20 to 30% too narrow, by our tests."], "values": {"formation_energy_eV_per_atom": -0.18, "energy_above_hull_meV_per_atom": 7, "cohesive_energy_eV_per_atom": 3.95, "band_gap_eV": 4.7, "gap_is_direct": true, "least_direct_gap_eV": 4.7, "density_g_per_cm3": 3.08, "volume_Å3_per_atom": 20.38, "magnetic_order": "none", "dimensions_of_bonding": 3, "is_polar": false, "nearest_neighbours_Å": {"N–N": 1.18, "Cs–N": 3.2, "Rb–N": 3.2}, "neighbours": {"Cs": "8 N at 3.20 Å [distorted CsN₈ square antiprism; 8 more N at 3.77 Å]", "Rb": "8 N at 3.20 Å [distorted RbN₈ square antiprism; 8 more N at 3.77 Å]", "N1": "2 N at 1.18 Å (180° apart)", "N2": "1 N at 1.18 Å, 2 Rb at 3.20 Å and 2 Cs at 3.20 Å"}, "shortest_distances_of_other_pairs_Å": {"Cs–Rb": 3.91}, "lowest_mixture_of_other_formulas": [{"formula": "CsN3", "space_group": "I4/mcm", "share_of_atoms": 0.5, "formation_energy_eV_per_atom": -0.192, "structure_is_from": "the Materials Project"}, {"formula": "RbN3", "space_group": "I4/mcm", "share_of_atoms": 0.5, "formation_energy_eV_per_atom": -0.183, "structure_is_from": "the Materials Project"}], "energy_above_that_mixture_meV_per_atom": 7}, "structure": {"cell": {"a": 6.459, "c": 7.816}, "sites": [["Cs", "2a", 0, 0, 0], ["Rb", "2b", 0, 0, 0.5], ["N", "4d", 0, 0.5, 0.25], ["N", "8j", 0.3711, 0.8711, 0.25]], "relaxed_in": "r²SCAN", "before_relaxation": {"source": "a calculated one from the Open Quantum Materials Database", "space_group": "I422", "cell": {"a": 6.3, "c": 7.303}, "sites": [["Cs", "2a", 0, 0, 0], ["Rb", "2b", 0, 0, 0.5], ["N", "4d", 0, 0.5, 0.25], ["N", "8j", 0.3665, 0.8665, 0.25]]}}, "notes_on_the_results": {"notes": ["No moments survive from a start with parallel spins.", "The band gap is direct, at the zone-boundary point k = (0, 0, 1). Here k is in the reciprocal axes of the conventional cell."]}, "run_times": {"relaxation_and_ground_state": ["The learned potential PET-MAD, first guess at the structure, which DFT may not use (8 atoms): 8 s on 4 vCPUs (Intel Xeon).", "r²SCAN single point, 2 runs (8 atoms): 8 s (75 k-points, spin-polarised) and 9 s (6×6×6 k-mesh) on 4 vCPUs (Intel Xeon).", "r²SCAN relaxation (8 atoms, 75 k-points, 5 steps): 10 s on 4 vCPUs (Intel Xeon).", "r²SCAN single point with band energies, 3 runs (8 atoms, 75 k-points): from 7 s (bands at 11 k-points) to 12 s (bands at 59 k-points) on 4 vCPUs (Intel Xeon), summing to 26 s.", "Together these used 4.1 vCPU-minutes."]}}